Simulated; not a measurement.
{"formula": "MnP3O9", "space_group": "P-1", "property": "refractive index and optical absorption", "method": {"name": "r²SCAN+U by independent particles, moved to HSE06's gap, without excitons, local fields, phonons or spin–orbit coupling", "program": "dft", "known_error": "We have no test on magnets, and in our tests on 54 other crystals with direct gaps over 1.2 eV, it missed the refractive index measured below the gap by 3% on average."}, "notes": ["In a magnet one shift for all transitions is crude, and those within an ion's own shell, which colour many such crystals, are missing.", "The onsets share the error of HSE06's gap. In our tests on 44 magnetic insulators of 3d metals, HSE06 missed the measured gap, mostly an edge of absorption, by 0.7 eV on average, and was usually too wide.", "Coordinates of k are in the reciprocal axes of the conventional cell.", "The remaining notes are on the crystal's structure and ground state.", "In our tests on oxides, the gap in r²SCAN with a U missed measured ones by 0.5 eV on average, and was about as often too wide as too narrow.", "r²SCAN+U can choose the wrong magnetic order, or give one to a crystal that really has none."], "caution": "The crystal's structure or ground state is in some doubt; see the notes after the results.", "values": {"refractive_index_at_long_wavelengths": 1.66, "electronic_permittivity": 2.76, "refractive_index_at_589_nm": 1.69, "refractive_index_at_589_nm_by_polarisation": {"at 20° from b": 1.63, "at 15° from a": 1.69, "at 32° from c": 1.75}, "birefringence_at_long_wavelengths": 0.093, "birefringence_at_589_nm": 0.115, "abbe_number": 29, "onset_of_direct_absorption_at_1_per_μm_eV": 3.51, "onset_above_band_gap_eV": 0.03, "onset_of_direct_absorption_at_10_per_μm_eV": 3.55, "direct_absorption_at_589_nm_per_μm": 0, "efficiency_of_an_ideal_solar_cell_0.5_μm_thick_by_direct_absorption_percent": 1.2}, "structure": {"cell": {"a": 6.699, "b": 6.995, "c": 7.173, "alpha": 95.05, "beta": 102.7, "gamma": 92.82}, "sites": [["Mn", "2i", 0.1028, 0.1694, 0.352], ["P", "2i", 0.0963, 0.6649, 0.3007], ["P", "2i", 0.2159, 0.1351, 0.9487], ["P", "2i", 0.4613, 0.3088, 0.7137], ["O", "2i", 0.0629, 0.2993, 0.8936], ["O", "2i", 0.0594, 0.8128, 0.4552], ["O", "2i", 0.0834, 0.4589, 0.3245], ["O", "2i", 0.1341, 0.9456, 0.8357], ["O", "2i", 0.2612, 0.1336, 0.1627], ["O", "2i", 0.35, 0.1754, 0.5394], ["O", "2i", 0.303, 0.7386, 0.254], ["O", "2i", 0.4209, 0.2047, 0.8978], ["O", "2i", 0.4261, 0.5126, 0.7278]], "relaxed_in": "r²SCAN+U (U = 1.7 eV on Mn)", "starting_structure": "a calculated one from the Materials Project"}, "ground_state": {"method": "r²SCAN+U", "program": "dft", "energy_above_hull_meV_per_atom": 53, "magnetic_order": "antiferromagnetic"}, "notes_on_the_results": {"notes": ["Every transition is moved up by 1.55 eV, which makes the least direct gap 3.51 eV, as in HSE06. The band gap in HSE06 is 3.47 eV, and without phonons nothing is absorbed between the two.", "The transition across r²SCAN+U's least direct gap, at the zone-boundary point k = (0, 0.5, −0.5), is weak: its Kane energy 2|p|²/m is 0.03 eV, as a mean over polarisations. No transition at that point up to 3.0 eV higher has a mean Kane energy of 1 eV. But absorption is strong just above that gap, so the transition across the least direct gap doesn't describe the edge.", "Some polarisation reaches 1 per μm at 3.51 eV, and at 3.65 eV all of them do, a spread of 0.15 eV. The first polarisation lies at 36° from a and the last at 9° from b, 83° apart.", "Up to 11 eV, the mean ε₂, smoothed by 0.1 eV, has peaks of 0.60 at 3.6 eV, 0.53 at 4.6 eV and 1.2 at 6.7 eV.", "The remaining notes are on the crystal's structure and ground state.", "The crystal's relaxation moved far from the starting structure.", "The crystal lies 53 meV per atom above another structure of this formula, one from the Materials Project in space group Pccn."]}, "run_times": {"this_property": ["HSE06 single point with band energies (26 atoms, 3×3×3 k-mesh, bands at 9 k-points, spin-polarised): 84 s on 16 vCPUs (Intel Xeon).", "r²SCAN+U single point with independent-particle optics (26 atoms, 144 k-points, 36-point k-mesh for the optics, 167 bands, k·p interpolation between the k-points, spin-polarised): 3.0 min on 16 vCPUs (Intel Xeon).", "r²SCAN+U single point with independent-particle optics (26 atoms, 144 k-points, 1 k-point for the optics, 46 empty bands, spin-polarised): 3.0 min on 16 vCPUs (Intel Xeon).", "Together these used 2.0 vCPU-hours."]}}